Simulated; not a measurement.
{"formula": "Sc2Se3", "space_group": "P2_1/m", "property": "refractive index and optical absorption", "method": {"name": "r²SCAN+rVV10 by independent particles, moved to HSE06's gap, without excitons, local fields, phonons or spin–orbit coupling", "program": "dft", "known_error": "In our tests on 54 crystals with direct gaps over 1.2 eV, it missed the refractive index measured below the gap by 3% on average, while Abbe numbers were about a quarter too high, and absorption near the edge was often only half the measured."}, "notes": ["The onsets share the error of HSE06's gap. In our tests on 150 semiconductors to which it gave 1 to 4 eV, HSE06 missed the measured gap by 0.3 eV on average, and was up to about 1 eV too narrow in ionic ones.", "The remaining notes are on the crystal's structure and ground state.", "The gap in r²SCAN+rVV10 is typically 20 to 30% too narrow, by our tests."], "caution": "Some of these results are doubtful; see the notes after them.", "structure": {"cell": {"a": 6.682, "b": 3.848, "c": 9.649, "beta": 101.9}, "sites": [["Sc", "2e", 0.1386, 0.25, 0.1449], ["Sc", "2e", 0.2685, 0.25, 0.519], ["Se", "2e", 0.5189, 0.25, 0.3305], ["Se", "2e", 0.7583, 0.25, 0.0065], ["Se", "2e", 0.9535, 0.25, 0.6562]], "relaxed_in": "r²SCAN+rVV10", "starting_structure": "a calculated one from the Alexandria database"}, "values": {"refractive_index_at_long_wavelengths": 2.79, "electronic_permittivity": 7.79, "refractive_index_at_589_nm": 3.24, "refractive_index_at_589_nm_by_polarisation": {"at 37° from c": 3.05, "at 49° from a": 3.31, "along b": 3.34}, "birefringence_at_long_wavelengths": 0.159, "birefringence_at_589_nm": 0.291, "abbe_number": null, "onset_of_direct_absorption_at_1_per_μm_eV": 2.12, "onset_above_band_gap_eV": 0.36, "onset_of_direct_absorption_at_10_per_μm_eV": 2.54, "direct_absorption_at_589_nm_per_μm": 0.95, "efficiency_of_an_ideal_solar_cell_0.5_μm_thick_by_direct_absorption_percent": 17.8}, "ground_state": {"method": "r²SCAN+rVV10", "program": "dft", "energy_above_hull_meV_per_atom": 40, "magnetic_order": "none"}, "notes_on_the_results": {"notes": ["Every transition is moved up by 0.49 eV, which makes the least direct gap 1.78 eV, as in HSE06. That is also its band gap, to within 0.02 eV.", "The transition across r²SCAN+rVV10's least direct gap, at Γ, is forbidden or nearly so: its Kane energy 2|p|²/m is under 0.01 eV. The first transition at that point whose mean Kane energy is 1 eV or more lies 0.62 eV higher.", "Direct absorption that is under 1 per μm, but can still matter in a thick piece, begins at the least direct gap of 1.78 eV.", "Some polarisation reaches 1 per μm at 1.94 eV, and at 2.47 eV all of them do, a spread of 0.52 eV. The first polarisation lies at 33° from c and the last at 27° from a, 84° apart.", "Up to 9 eV, the mean ε₂, smoothed by 0.1 eV, has peaks of 10 at 3.3 eV and 8.9 at 4.7 eV.", "Light of 589 nm lies above the direct gap, so the index there is the real part of a complex one, which we haven't tested and which can change fast with the wavelength. The mean index rises by 0.6450 from 656 to 486 nm, for an Abbe number of 3.5, which doesn't count, since the crystal absorbs at or near those wavelengths.", "Sunlight (AM1.5G) offers 20.7 mA/cm² above the band gap of 1.76 eV, of which a film 500 nm thick on a mirror, with no reflection at its front, absorbs 13.3. With only the radiative loss of a perfect absorber with that gap, a film's efficiency would be 17.8%.", "Spin–orbit coupling, which is left out, narrows the least direct gap by 0.13 eV, and may move the onsets by as much.", "The remaining notes are on the crystal's structure and ground state.", "The crystal lies 40 meV per atom above another structure of this formula, one from the Materials Project in space group Fddd."]}, "run_times": {"this_property": ["HSE06 single point with band energies (10 atoms, 72 k-points, bands at 4 k-points): 29 s on 16 vCPUs (AMD EPYC).", "r²SCAN+rVV10 single point with independent-particle optics (10 atoms, 72 k-points, 135 bands, k·p interpolation between the k-points): 63 s on 4 vCPUs (AMD EPYC).", "r²SCAN+rVV10 single point with independent-particle optics (10 atoms, 72 k-points, 1 k-point for the optics, 36 empty bands): 32 s on 4 vCPUs (AMD EPYC).", "Together these used 14 vCPU-minutes."]}}